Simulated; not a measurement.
{"formula": "ZrAuInGa", "space_group": "Pmmm", "property": "electric field gradients and quadrupole couplings", "method": {"name": "r²SCAN", "program": "dft", "known_error": "These runs use's own PAW data, which differ from the ground state's."}, "notes": ["The gradients are for atoms at rest. Vzz is the tensor's principal value of largest size. A coupling is the size of eQVzz/h, for the isotope's tabulated quadrupole moment Q (Stone, IAEA, INDC(NDS)-0833, 2021).", "Spin–orbit coupling is left out, which can move the gradients at and beside Au and In. In our tests it moved some heavy elements' by next to nothing, and Bi's in Bi₂Se₃ by over half."], "caution": "Some of these results are doubtful; see the notes after them.", "structure": {"cell": {"a": 4.121, "b": 4.135, "c": 4.478}, "sites": [["Zr", "1a", 0, 0, 0], ["Au", "1d", 0.5, 0, 0.5], ["In", "1g", 0, 0.5, 0.5], ["Ga", "1f", 0.5, 0.5, 0]], "relaxed_in": "r²SCAN", "starting_structure": "a calculated one from the Alexandria database"}, "values": {"sites": {"Zr": {"Vzz_1e21_V_per_m2": -2.72, "asymmetry": 0.12, "isotope": "91Zr", "quadrupole_coupling_size_MHz": 11.6, "highest_NQR_line_MHz": 3.46}, "Au": {"Vzz_1e21_V_per_m2": 17.0, "asymmetry": 0.03, "Vzz_axis": "along b", "isotope": "197Au", "quadrupole_coupling_size_MHz": 225, "highest_NQR_line_MHz": 112}, "In": {"Vzz_1e21_V_per_m2": 12.3, "asymmetry": 0.28, "isotope": "115In", "quadrupole_coupling_size_MHz": 229, "highest_NQR_line_MHz": 37.9}, "Ga": {"Vzz_1e21_V_per_m2": 10.9, "asymmetry": 0.02, "isotope": "69Ga", "quadrupole_coupling_size_MHz": 44.9, "highest_NQR_line_MHz": 22.4}}}, "ground_state": {"method": "r²SCAN", "program": "dft", "energy_above_hull_meV_per_atom": 72, "magnetic_order": "none"}, "notes_on_the_results": {"notes": ["By Löwdin's projections in the DFT code, Au's d orbitals hold 9.59 electrons, and dxy + dx²−y² − (dxz + dyz)/2 − dz² is −0.04, with z along the axis of Vzz. These counts move charge from anions to cations, so they compare only between sites with like neighbours, and to about 0.03 electron. A positive imbalance makes Vzz more positive, but uneven p orbitals, which aren't counted, often outweigh it.", "The gradient at Au is less sure than the known error says. Those of linear gold(I) were 11 to 38% too small, and those of square-planar gold(III) up to 1.9 mm/s off, most of all where the measured one is near zero.", "At Zr, In and Ga, a coarser mesh of k-points may change the gradient by up to a quarter, or by 0.04 × 10²¹ V/m² where it is small."]}, "run_times": {"this_property": ["r²SCAN single point with electric field gradients (4 atoms, 12,996 k-points): 2.0 min on 4 vCPUs (Intel Xeon).", "r²SCAN single point with electric field gradients on a coarser k-mesh as a check (4 atoms, 5,096 k-points): 81 s on 4 vCPUs (Intel Xeon).", "r²SCAN single point (4 atoms, 2,808 k-points): 41 s on 4 vCPUs (AMD EPYC).", "Together these used 16 vCPU-minutes."]}}